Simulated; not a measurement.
{"formula": "Ti2FePtSb2", "space_group": "I-42d", "property": "point defect", "of": {"defect": "O on Sb's site"}, "method": {"name": "HSE06 supercell at one k-point, with the atoms held where r²SCAN left them after a search in PBEsol, and corrected for its size", "program": "VASP 6.6.1, with our DFT code for the band gap and the permittivities, and pydefect 0.10.1 for the correction"}, "notes": ["Charges from +1 to −3 were calculated, in a supercell of 60 atoms whose images lie 11.3 Å apart. There, at one mean-value k-point, away from Γ, VASP relaxed 25 defect structures with PBEsol, and then, with r²SCAN, the best at each charge that the defect held. A relaxation stops, often at its first step in the second functional, once it is predicted to gain under 4 meV more in the first or 8 meV in the second, and that gain is counted. One that runs out of steps may have up to 50 meV left. The size correction (after Kumagai and Oba) uses a static permittivity of 32 to 34 by axis.", "Each charge's spin was chosen at a k-point that splits degenerate levels, and in PBEsol unless another came close there, so a higher one may be the true one. Only the nearest neighbours are listed, so longer bonds may be left out.", "HSE06 may make the gap of a non-magnetic compound of Fe far too wide, as it does pyrite's by over 1 eV, so levels may lie nearer one edge or both than is given."], "caution": "Some of these results are doubtful; see the notes after them.", "values": {"host_band_gap_eV": 1.59}, "structure": {"cell": {"a": 6.056, "c": 11.966}, "sites": [["Ti", "8d", 0.2374, 0.25, 0.125], ["Fe", "4a", 0, 0, 0], ["Pt", "4b", 0, 0, 0.5], ["Sb", "8d", 0.769, 0.25, 0.125]], "relaxed_in": "r²SCAN", "starting_structure": "a calculated one from the Open Quantum Materials Database"}, "ground_state": {"method": "r²SCAN", "program": "our DFT code", "energy_above_hull_meV_per_atom": 0, "magnetic_order": "none"}, "notes_on_the_results": {"notes": ["VASP then ran HSE06 on four of the defect's structures and on the perfect cell, with the atoms held. Those are the states that were stable in r²SCAN or might become so, and the hybrid hasn't tested any other charge. The valence-band top is the perfect cell's highest level, moved by r²SCAN's step from its k-point to the true top, and the gap of 1.6 eV is HSE06's by our DFT code. These values leave out spin–orbit coupling, which narrows the ground state's gap by 0.05 eV.", "As the Fermi level rises through the gap, the defect's charge seems to go from +1 to −1. (+1/−1) isn't settled, and came out 0.80 eV above the valence-band top and 0.80 eV below the conduction-band bottom. It takes more than one electron at once (negative U), and there the charge 0 lies 0.36 eV higher.", "Counting from the valence-band top, the study from r²SCAN's energies, in the same gap, has (+1/0) at 0.73 eV; (0/−3) unsettled at 0.83 eV.", "At a charge of +1, with two unpaired electrons, it has 1 Ti at 1.86 Å and 2 Fe at 1.95 Å, where Sb had 2 Fe at 2.55 Å, 2 Pt at 2.68 Å and 5 Ti at 2.84 to 3.03 Å (of which 4 Ti are now 3.23 to 3.27 Å away and 2 Pt are now 3.43 Å away), and lies 1.1 Å off the site. At a charge of −1, with two unpaired electrons, it has 4 Ti at 1.81 to 3.22 Å and 2 Fe at 2.03 Å, where Sb had 2 Fe at 2.55 Å, 2 Pt at 2.68 Å and 5 Ti at 2.84 to 3.03 Å (of which 1 Ti is now 3.23 Å away and 2 Pt are now 3.47 to 3.49 Å away), and lies 1.1 Å off the site.", "At a charge of 0, HSE06 leaves a force of 0.8 eV/Å, net of any in the perfect cell, on an atom of a localised state that misses being stable by 0.36 eV, so that state might gain up to some tenths of an eV by relaxing.", "At a charge of +1 and −1 the host's own atoms have taken moments in the hybrid, which the runs without spin lack. That can make it far too stable, so these levels and energies can't be trusted.", "The remaining notes are on the crystal's structure and ground state.", "Without spin–orbit coupling, a narrow gap in r²SCAN of a compound of Sb, Te, Hg or Tl can be too wide as well as too narrow."], "on_the_method": {"known_error": "Twenty donors' levels were 0.13 eV from measured ones on average, but the eight deeper than 0.1 eV were 0.3 off and the worst 1.2."}}, "run_times": {"this_property": ["Our DFT code, r²SCAN single point (12 atoms, 75 k-points): 9 s on 4 vCPUs (AMD EPYC).", "Our DFT code, HSE06 single point with band energies (12 atoms, 75 k-points, bands at 4 k-points): 1.8 min on 16 vCPUs (AMD EPYC).", "Our DFT code, r²SCAN single point with band energies (12 atoms, 5×5×5 k-mesh, bands at 4 k-points): 9 s on 4 vCPUs (AMD EPYC).", "Our DFT code, r²SCAN DFPT Γ-point phonons, permittivity and Born charges with their ground state (12 atoms, 5×5×5 k-mesh, further k-points of its own for the field's response): 55 s on 16 vCPUs (AMD EPYC).", "pydefect, finite-size charge corrections, 29 runs: 2 to 3 s each on 4 vCPUs (AMD EPYC), summing to 66 s.", "Its runs, timed or not, include those on the perfect crystal, and the semilocal search for the defect's structures."]}}